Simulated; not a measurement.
{"formula": "Cd2SeS", "space_group": "P-4m2", "property": "point defect", "of": {"defect": "Nd on Cd's site"}, "method": {"name": "HSE06 supercell at one k-point, with the atoms held where r²SCAN+rVV10 left them after a search in PBEsol, and corrected for its size, with the 4f electrons of Nd held in the core, as many as Nd³⁺ has", "program": "VASP 6.6.1, with our DFT code for the band gap and the permittivities, and pydefect 0.10.1 for the correction", "known_error": "This sort of defect wasn't checked systematically, but donors' levels deeper than 0.1 eV were 0.3 eV from measured ones on average, and anion vacancies' 0.5 eV; any level at which the 4f shell of Nd gains or loses an electron is missing, and so is any charge that needs one."}, "notes": ["Charges from +1 to −1 were calculated, in a supercell of 48 atoms whose images lie 11.2 Å apart. There, at one mean-value k-point, away from Γ, VASP relaxed eleven defect structures with PBEsol, and then, with r²SCAN+rVV10, the best at each charge that the defect held. A relaxation stops, often at its first step in the second functional, once it is predicted to gain under 4 meV more in the first or 8 meV in the second, and that gain is counted. One that runs out of steps may have up to 50 meV left. The size correction (after Kumagai and Oba) uses a static permittivity of 9.4.", "Only the nearest neighbours are listed, so longer bonds may be left out.", "A shallow level's depth isn't the hybrid's own, since the model takes its mass and permittivity from the study in r²SCAN.", "The remaining notes are on the crystal's structure and ground state.", "The gap in r²SCAN+rVV10 is typically 20 to 30% too narrow, by our tests."], "caution": "Some of these results are doubtful; see the notes after them.", "values": {"host_band_gap_eV": 1.76, "stable_charges": [1, 0], "transition_levels": [{"charges": "+1/0", "above_valence_band_eV": 1.74, "below_conduction_band_eV": 0.02, "kind": "shallow donor"}]}, "structure": {"cell": {"a": 4.226, "c": 5.973}, "sites": [["Cd", "2g", 0, 0.5, 0.2621], ["Se", "1a", 0, 0, 0], ["S", "1c", 0.5, 0.5, 0.5]], "relaxed_in": "r²SCAN+rVV10", "starting_structure": "a calculated one from the Open Quantum Materials Database"}, "ground_state": {"method": "r²SCAN+rVV10", "program": "our DFT code", "energy_above_hull_meV_per_atom": 7, "magnetic_order": "none"}, "notes_on_the_results": {"notes": ["VASP then ran HSE06 on two of the defect's structures and on the perfect cell, with the atoms held. Those are the states that were stable in r²SCAN or might become so, and the hybrid hasn't tested any other charge. The valence-band top is the perfect cell's highest level, moved by r²SCAN's step from its k-point to the true top, and the gap of 1.8 eV is HSE06's by our DFT code.", "As the Fermi level rises through the gap, the defect's charge goes from +1 to 0. (+1/0) is shallow: no deeper state of its electron was found, and a hydrogen-like model with a calculated band mass of 0.13 free-electron masses binds it by roughly 0.021 eV. No negative state was found to be stable in the gap.", "Counting from the valence-band top, the study from r²SCAN+rVV10's energies, in the same gap, has (+1/0) shallow, about 0.021 eV from the conduction-band bottom by a hydrogen-like model.", "At a charge of +1, it has 2 S at 2.69 Å and 2 Se at 2.79 Å, where Cd had 2 S at 2.55 Å and 2 Se at 2.63 Å.", "In HSE06 some of the charge is in a band at a charge of 0, so that state is left out.", "The 4f electrons of Nd are held in the core, so any band edge, level or trapping that they would bring is left out. At a charge of −1 the extra electrons spread widely from each of the search's usual starting structures that settled in PBEsol, whose conduction band lies too low. So four distorted starting structures were relaxed again at a k-point where that band lies 0.76 eV higher. The lowest structure that kept those electrons localised was relaxed in r²SCAN+rVV10 at the usual k-point, and kept them there too.", "These further numbers aren't settled. A state at a charge of 0 isn't counted, since some of the charge is in a band. If it is counted, then by HSE06's own states, at +1 and 0, (+1/0) lies 0.73 eV inside the conduction band. The energy of so spread an electron depends on the cell. At its one k-point, the perfect crystal's lowest empty level lies 1.03 eV above the conduction-band bottom, and the electron gains up to 0.10 eV by exchange with itself."]}, "run_times": {"this_property": ["Our DFT code, r²SCAN single point, 2 runs (4 atoms): 4 s (96 k-points) and 8 s (392 k-points) on 4 vCPUs (AMD EPYC).", "Our DFT code, r²SCAN single point with band energies, 2 runs (4 atoms, 96 k-points): 6 s (bands at 3 k-points) and 7 s (bands at 78 k-points) on 4 vCPUs (AMD EPYC).", "Our DFT code, HSE06 single point with band energies (4 atoms, 245 k-points, bands at 1 k-point): 75 s on 16 vCPUs (Intel Xeon).", "Our DFT code, r²SCAN single point with band energies (4 atoms, 245 k-points, bands at 4 k-points): 10 s on 4 vCPUs (Intel Xeon).", "Our DFT code, r²SCAN DFPT Γ-point phonons, permittivity and Born charges with their ground state (4 atoms, 216 k-points, 1,000-point k-mesh for the density and further k-points of its own for the field's response): 3.3 min on 4 vCPUs (Intel Xeon).", "pydefect, finite-size charge corrections, 12 runs: 2 to 3 s each on 4 vCPUs, summing to 25 s.", "Its runs, timed or not, include those on the perfect crystal, and the semilocal search for the defect's structures."]}}